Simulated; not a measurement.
{"formula": "CaSnO3", "space_group": "Pnma", "property": "relaxed structure and ground state", "method": {"name": "r²SCAN0", "program": "dft", "in_general": "The crystal is relaxed with density functional theory in a plane-wave PAW code, using r²SCAN0, a hybrid of r²SCAN with a quarter of exact exchange, with spin. DFT starts from a learned potential's guess (PET-MAD or PET-OMat) where that lies near the starting structure, and from the starting structure too where the guess goes far. A few collinear magnetic orders are tried wherever a moment survives, and the relaxation keeps the starting symmetry unless such an order lowers it. All this is at 0 K, for perfectly ordered crystals, without zero-point energy, spin–orbit coupling, a Hubbard U or long-range dispersion forces. Here r²SCAN relaxes each crystal first and searches its magnetic orders. r²SCAN0 then relaxes it again on a coarser k-mesh, and its energy is corrected to the usual mesh by the change that r²SCAN shows between the two. In HSE06, where we tested it, that leaves an error of about 2 meV per atom in an insulator, and up to 20 in a metal. Where both functionals give a crystal no moments and a gap of over 0.15 eV, and r²SCAN shows that the coarser mesh displaces its structure, that is corrected in the same way."}, "structure": {"cell": {"a": 5.638, "b": 7.841, "c": 5.481}, "sites": [["Ca", "4c", 0.0516, 0.25, 0.4866], ["Sn", "4a", 0, 0, 0], ["O", "4c", 0.4636, 0.25, 0.6005], ["O", "8d", 0.2023, 0.5527, 0.6992]], "relaxed_in": "r²SCAN0", "starting_structure": "a measured one from the Crystallography Open Database", "before_relaxation": {"space_group": "Pnma", "cell": {"a": 5.681, "b": 7.906, "c": 5.532}, "sites": [["Ca", "4c", 0.0509, 0.25, 0.4869], ["Sn", "4a", 0, 0, 0], ["O", "4c", 0.4615, 0.25, 0.5994], ["O", "8d", 0.2019, 0.5514, 0.6992]]}}, "values": {"volume_Å3_per_atom": 12.12, "density_g_per_cm3": 5.67, "formation_energy_eV_per_atom": -2.497, "band_gap_eV": 5.63, "least_direct_gap_eV": 5.71, "magnetic_order": "none"}, "measured": ["Measured at an unlisted temperature: a = 5.681 Å, b = 7.906 Å and c = 5.532 Å (Vegas et al., Acta Crystallographica B, 1986; COD 9015404). The relaxed volume is 2.5% smaller. In the measured cell, the relaxed fractional coordinates put every atom within 0.02 Å of its measured place."], "notes_on_the_results": {"notes": ["Relaxed CaSnO₃: space group Pnma, 20 atoms in the primitive cell, 12.12 Å³ per atom, 5.67 g/cm³", "Neighbours: Ca has 8 O at 2.32 to 2.78 Å [1 more O at 3.26 Å]. Sn has 6 O (2 at 2.04 and 4 at 2.05 Å) [SnO₆ octahedron]. O1 has 2 Sn at 2.05 Å (147° apart) and 2 Ca at 2.32 and 2.41 Å. O2 has 2 Sn at 2.04 and 2.05 Å (148° apart) and 3 Ca (1 at 2.34, 1 at 2.61 and 1 at 2.78 Å). The shortest Ca–Sn distance is 3.20 Å, Ca–Ca 3.83 Å and Sn–Sn 3.92 Å.", "Formation energy: −2.497 eV per atom, from fcc Ca (space group Fm-3m), grey Sn (space group Fd-3m) and O₂ molecules.", "Magnetism: no moments.", "r²SCAN had relaxed the crystal to 12.37 Å³ per atom.", "Band gap (r²SCAN0): 5.63 eV, indirect, from the zone-boundary point k = (0.5, 0, 0.5) to Γ. The least direct gap is 5.71 eV, at Γ. On this structure r²SCAN's gap is 3.49 eV, and its least direct gap is 3.61 eV. Here k is in the reciprocal axes of the conventional cell."]}, "run_times": {"this_calculation": ["r²SCAN single point, 4 runs (20 atoms): from 10 s (36 k-points, spin-polarised) to 52 s (150 k-points) on 4 vCPUs, summing to 91 s.", "r²SCAN relaxation (20 atoms, 36 k-points, 5 steps): 17 s on 4 vCPUs (Intel Xeon).", "r²SCAN0 relaxation (20 atoms, 18 k-points, 5 steps): 44 s on 16 vCPUs (Intel Xeon).", "r²SCAN single point with band energies (20 atoms, 36 k-points, bands at 71 k-points): 9 s on 16 vCPUs (Intel Xeon).", "r²SCAN single point with band energies (20 atoms, 36 k-points, bands at 8 k-points): 12 s on 4 vCPUs (AMD EPYC).", "r²SCAN0 single point with band energies (20 atoms, 24 k-points, bands at 2 k-points): 48 s on 16 vCPUs (Intel Xeon).", "Together these used 35 vCPU-minutes."]}}